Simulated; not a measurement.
{"formula": "Hf3SnB", "space_group": "Cmcm", "property": "plasma frequency and Fermi velocity", "method": {"name": "r²SCAN", "program": "The DFT code and BoltzTraP2 26.3.1", "known_error": "In our tests on 28 metals, its plasma frequencies missed the measured ones by 13% in the median and were mostly too high, most of all in the magnets Fe and FeSn, at 1.7 and 2.6 times the measured."}, "notes": ["BoltzTraP2 interpolated the bands from 484 irreducible k-points. The sums over the Fermi surface are at 300 K, without spin–orbit coupling. The plasma frequency is Drude's, unscreened. All electrons are taken to have one mean free path λ, which isn't calculated. Correlations that make electrons heavier are left out."], "values": {"plasma_frequency_eV": 4.12, "rms_fermi_velocity_1e5_m_per_s": 5.24, "resistivity_times_mean_free_path_1e-16_ohm_m2": 15.5, "lowest_plasma_frequency_eV": 2.92, "highest_plasma_frequency_eV": 5.74, "resistivity_times_mean_free_path_along_best_axis_1e-16_ohm_m2": 8.28, "resistivity_times_mean_free_path_along_worst_axis_1e-16_ohm_m2": 29.2}, "structure": {"cell": {"a": 3.498, "b": 11.694, "c": 9.281}, "sites": [["Hf", "4c", 0, 0.0363, 0.25], ["Hf", "8f", 0, 0.3711, 0.039], ["Sn", "4c", 0, 0.7502, 0.25], ["B", "4a", 0, 0, 0]], "relaxed_in": "r²SCAN", "starting_structure": "a calculated one from the Open Quantum Materials Database"}, "ground_state": {"method": "r²SCAN", "program": "dft", "energy_above_hull_meV_per_atom": 0, "magnetic_order": "none"}, "notes_on_the_results": {"notes": ["The plasma frequency is 5.74 eV along a, 3.08 along b and 2.92 along c, with a root mean square of 4.12. On their own k-mesh, these sums have 0.45 states per eV and atom at the Fermi level.", "The resistivity times λ is 8.28 × 10⁻¹⁶ Ω m² along a, 26.0 along b and 29.2 along c, with a harmonic mean of 15.5."]}, "run_times": {"this_property": ["r²SCAN single point with band energies, 5 runs (10 atoms, 288 k-points): from 12 s (bands at 88 k-points) to 30 s (bands at 320 k-points) on 16 vCPUs (AMD EPYC), summing to 1.8 min.", "BoltzTraP2, band interpolation and Boltzmann transport, 3 runs (10 atoms, 6 bands): from 3 s (88 irreducible k-points) to 5 s (484 irreducible k-points) on 4 vCPUs (AMD EPYC), summing to 12 s.", "Together these used 30 vCPU-minutes."]}}